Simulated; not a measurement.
{"subject": "Diffusion of one Ru adatom at an A step (with a square microfacet) of fcc Co(111)", "series": ["Adatoms at an A step (with a square microfacet) of fcc Co(111), in which the adatom changes", "Ru adatoms at an A step (with a square microfacet) of metals' close-packed faces, in which the substrate's metal changes"], "substrate": "The cell has Co₈₀ and one adatom, in 10.06 × 10.37 Å at 90°, and is 24.0 Å high. It was cut from the fcc crystal (a = 3.557 Å in RPBE), with close-packed rows along x, and its lowest 40 atoms are held. The slab is the vicinal (3 2 2) face, whose straight steps have no kinks and lie only four or five rows apart. In RPBE the slab's moments of over 0.3 μB are all parallel. The clean slab was relaxed in each semilocal method, also from one random shake, which found nothing lower by over 0.02 eV. No other reconstruction was tried, whatever the real face does.", "method": {"RPBE": "Plane-wave PAW in the DFT code, with a cutoff of 420 eV (the middle of a smooth one), 3 × 3 k-points centred on Γ, Gaussian smearing of 0.15 eV extrapolated to zero, and a dipole correction. Spin is collinear, with a free moment. Each site and saddle is converged to 0.03 eV/Å on DFT's own forces, and each saddle's DFT curvature along its path is negative or nearly zero, unless a doubt says otherwise. Forces had an SCF tolerance of 1e-6 eV an atom, which is looser than the default. Each energy had the default, and the program's search for lower electronic states. In a magnetic slab that search keeps the order of the slab's moments.", "r²SCAN+rVV10": "Converged in the same way at its own lattice constant (-1.5%), with a cutoff of 510 eV. RPBE's points didn't give its barriers, so it had a search of its own, from those paths.", "search": "The learned potential PET-OMat-S v1.0.0, corrected to this case's 37 RPBE points, proposed the structures. From 17 unlike places it found 7 sites and traced 5 paths between sites, and 3 exchanges with one surface atom, of which DFT followed the lowest if it came within about 0.6 eV of the hops. Every energy here is DFT's, but which sites a saddle joins, and the stability of each point in other directions, rest on that corrected potential.", "left_out": "The energies have no zero-point or thermal part, and no spin–orbit coupling. The cell is neutral, and the surface has no defects but those named."}, "known_errors": ["Against 5 measured barriers along steps, r²SCAN+rVV10's median error is 35% (0.27 eV), and against 10 measured Ehrlich–Schwoebel barriers it is 0.15 eV (120% of their mean size), with 0.68 eV the worst. PBEsol's are 39% and 136%, and RPBE's 30% and 98%. Always guessing the median measured value would err by 18% and 0.05 eV (44%), so both miss our marks. It was noticed afterwards that one measured descent probably counts from a trap at the step's brink. Counted so, r²SCAN+rVV10's median error falls to 0.10 eV (85%), which still misses. Real steps have kinks, at which descent can be easier. On flat faces, mostly of metals, r²SCAN+rVV10's barriers have a median error of 26% against 87 measurements, which misses our mark of 20%.", "Against 26 measured adsorption energies of metal atoms, nearly all on metals, r²SCAN+rVV10's median error is 26% (0.53 eV; always guessing the measured median gives 15%), and it binds too strongly in 21. That misses our mark of 10%.", "A harder search from other starts, begun on another potential, was made for 7 random cases of this sort (1 slower one had not ended, and may do worse). It changed none of 27 barriers by over 0.03 eV, and 1 more had a value in only one of the searches. Rearranged structures are only met by chance, and it met one over 0.1 eV below the usual search's lowest in none of those cases.", "In 4 random cases at steps, one more layer with a finer k-mesh and more vacuum changed barriers by a mean of 0.02 eV (4% of their mean size) and at most 0.05 eV, and adsorption energies by a mean of 0.01 eV (1% or less of their mean size) and at most 0.01 eV. It changed one case's Ehrlich–Schwoebel barriers by more, from +0.09 to -0.06 eV by a hop, and from -0.07 to -0.16 by exchange. Wider terraces weren't tried. "], "meanings": "An adsorption energy is from the clean slab and the free atom, and is negative where the atom binds. The terrace's hop runs along the step, between the first and second rows behind the edge's own. A barrier for descending counts from the lowest site at the brink, or from the terrace's if the brink has none. An Ehrlich–Schwoebel barrier is the descent's saddle less that of the terrace's hop. In an exchange the adatom takes the place of an atom of the edge, and pushes it out to the step's foot. Exchange on the terrace and along the foot isn't covered, though on some (100) faces it is the terrace's easier move.", "energies_eV": {"barrier for hopping on the terrace": {"RPBE": 0.072, "r²SCAN+rVV10": 0.035}, "barrier for hopping along the step's foot": {"RPBE": 0.26, "r²SCAN+rVV10": 0.231}, "barrier for descending by a hop": {"RPBE": 0.783, "r²SCAN+rVV10": 1.261}, "Ehrlich–Schwoebel barrier, by a hop": {"RPBE": 0.841, "r²SCAN+rVV10": 1.226}, "barrier for descending by exchange": {"RPBE": 0.192, "r²SCAN+rVV10": 0.443}, "Ehrlich–Schwoebel barrier, by exchange": {"RPBE": 0.25, "r²SCAN+rVV10": 0.407}, "energy at the step's foot, from the terrace": {"RPBE": -0.747, "r²SCAN+rVV10": -0.657}, "adsorption energy at the step's foot": {"RPBE": -5.032, "r²SCAN+rVV10": -5.78}}, "rates_per_second": {"about": "At 25, 100, 250 and 400 °C, for crossing one copy of that saddle from the site that its barrier counts from, by transition-state theory with no tunnelling or recrossing. Every method takes RPBE's prefactors, which treat the adatom alone, on a held slab, as a quantum harmonic oscillator. The prefactors haven't been checked against measurements, and an error of 0.1 eV in a barrier changes a rate 49-fold at 25 °C and 5.6-fold at 400 °C.", "hopping on the terrace": {"prefactor": "1.9e12, 1.9e12, 1.9e12, 1.9e12 (from vibrations of 2.5, 2.7 and 5.7 THz at the site, and 3.4 and 5.7 THz across the saddle)", "RPBE": "1.2e11, 2.1e11, 3.9e11, 5.6e11", "r²SCAN+rVV10": "5.0e11, 6.6e11, 9.0e11, 1.1e12"}, "hopping along the step's foot": {"prefactor": "2.6e12, 2.6e12, 2.6e12, 2.6e12 (from vibrations of 2.7, 3.3 and 4.9 THz at the site, and 3.2 and 5.2 THz across the saddle)", "RPBE": "1.0e8, 8.0e8, 8.1e9, 2.9e10", "r²SCAN+rVV10": "3.2e8, 2.0e9, 1.5e10, 4.8e10"}, "descending by a hop": {"prefactor": "1.9e12, 1.9e12, 1.9e12, 1.9e12 (from vibrations of 2.1, 2.9 and 5.7 THz at the site, and 3.3 and 5.5 THz across the saddle)", "RPBE": "1.1e-1, 4.9e1, 5.3e4, 2.6e6", "r²SCAN+rVV10": "9.0e-10, 1.7e-5, 1.3e0, 6.7e2"}, "descending by exchange": {"prefactor": "1.9e12, 1.9e12, 1.9e12, 1.9e12 (assumed to be that for hopping on the terrace, so these rates may be tenfold off or more)", "RPBE": "1.1e9, 5.0e9, 2.8e10, 7.1e10", "r²SCAN+rVV10": "6.3e4, 2.0e6, 1.1e8, 9.4e8"}}, "sites_and_saddles_in_RPBE": {"terrace site": {"nearest_neighbours_A": "1 Co at 2.36, 2 Co at 2.37", "distance_beyond_the_edge's_row_A": -2.87, "height_over_the_edge's_row_A": 1.87, "most_displaced_atom_of_the_slab": "Co, by 0.08 Å", "adatom's_Bader_charge_e": -0.1, "adatom's_Hirshfeld_moment_muB_along_the_top_layer's": 2.15, "change_in_the_work_function_eV": -0.35, "atoms_around_the_adatom_A": "Ru 0.00 0.00 0.00; Co 0.00 1.11 -2.08; Co 1.32 -1.13 -1.61; Co -1.32 -1.13 -1.61; Co 2.50 1.03 -2.03; Co -2.50 1.03 -2.03; Co 0.00 -3.15 -1.26; Co 0.00 -0.79 -3.71"}, "saddle on the terrace": {"energy_over_the_terrace_site_eV": 0.072, "nearest_neighbours_A": "2 Co at 2.32, 1 Co at 2.58", "distance_beyond_the_edge's_row_A": -3.29, "height_over_the_edge's_row_A": 1.85, "most_displaced_atom_of_the_slab": "Co, by 0.16 Å", "adatom's_Bader_charge_e": -0.12, "adatom's_Hirshfeld_moment_muB_along_the_top_layer's": 2.16, "change_in_the_work_function_eV": -0.35, "adatom's_rough_share_of_the_motion_along_the_path": 0.87, "atoms_around_the_adatom_A": "Ru 0.00 0.00 0.00; Co 0.50 -1.64 -1.55; Co -0.88 0.71 -2.02; Co 1.67 0.62 -1.86; Co -2.01 -1.46 -1.45; Co 0.45 2.77 -2.37; Co 2.99 -1.51 -1.53; Co -0.81 -1.20 -3.62; Co -0.80 -3.64 -1.17; Co -3.34 0.64 -1.97; Co 0.47 0.93 -4.05; Co 1.72 -1.19 -3.63"}, "site at the brink": {"energy_over_the_terrace_site_eV": 0.13, "nearest_neighbours_A": "1 Co at 2.35, 1 Co at 2.39, 1 Co at 2.40", "distance_beyond_the_edge's_row_A": -1.11, "height_over_the_edge's_row_A": 1.81, "most_displaced_atom_of_the_slab": "Co, by 0.28 Å", "adatom's_Bader_charge_e": -0.16, "adatom's_Hirshfeld_moment_muB_along_the_top_layer's": 2.16, "change_in_the_work_function_eV": -0.31, "atoms_around_the_adatom_A": "Ru 0.00 0.00 0.00; Co 0.01 -1.72 -1.60; Co -1.28 0.67 -1.91; Co 1.29 0.67 -1.90; Co -2.48 -1.38 -1.49; Co 2.50 -1.38 -1.49; Co 0.01 2.78 -2.34; Co -1.25 -1.19 -3.60; Co 1.27 -1.19 -3.60; Co 0.01 0.95 -4.02"}, "saddle of the descent by a hop": {"energy_over_the_terrace_site_eV": 0.913, "nearest_neighbours_A": "2 Co at 2.28", "distance_beyond_the_edge's_row_A": 0.87, "height_over_the_edge's_row_A": 1.62, "most_displaced_atom_of_the_slab": "Co, by 0.08 Å", "adatom's_Bader_charge_e": -0.04, "adatom's_Hirshfeld_moment_muB_along_the_top_layer's": 2.39, "change_in_the_work_function_eV": -0.32, "adatom's_rough_share_of_the_motion_along_the_path": 0.94, "atoms_around_the_adatom_A": "Ru 0.00 0.00 0.00; Co 1.32 0.57 -1.77; Co -1.33 0.56 -1.76; Co -0.01 2.63 -2.09; Co 1.26 -1.36 -3.32; Co -1.27 -1.36 -3.32; Co -0.01 0.80 -3.81; Co 3.75 0.51 -1.77; Co -3.76 0.51 -1.77"}, "saddle of the descent by exchange": {"energy_over_the_terrace_site_eV": 0.321, "nearest_neighbours_A": "1 Co at 2.31, 1 Co at 2.39, 1 Co at 2.47, 1 Co at 2.63", "distance_beyond_the_edge's_row_A": -0.64, "height_over_the_edge's_row_A": 1.4, "most_displaced_atom_of_the_slab": "Co, by 1.09 Å, with its neighbours 1 Co at 2.21, 1 Ru at 2.31, 1 Co at 2.37, 1 Co at 2.53 Å", "adatom's_Bader_charge_e": -0.23, "adatom's_Hirshfeld_moment_muB_along_the_top_layer's": 1.84, "change_in_the_work_function_eV": -0.19, "adatom's_rough_share_of_the_motion_along_the_path": 0.29, "atoms_around_the_adatom_A": "Ru 0.00 0.00 0.00; Co -0.59 -1.90 -1.18; Co 1.13 1.33 -1.63; Co -1.41 1.25 -1.60; Co 2.20 -0.84 -1.17; Co -2.69 -0.79 -1.17; Co 1.06 -0.66 -3.22; Co -1.38 -0.66 -3.23; Co -0.15 3.36 -2.06; Co -0.16 1.49 -3.72; Co 3.60 1.18 -1.63"}, "site at the step's foot": {"energy_over_the_terrace_site_eV": -0.747, "nearest_neighbours_A": "2 Co at 2.46, 2 Co at 2.49, 1 Co at 2.55", "distance_beyond_the_edge's_row_A": 2.16, "height_over_the_edge's_row_A": 0.06, "most_displaced_atom_of_the_slab": "Co, by 0.05 Å", "adatom's_Bader_charge_e": -0.18, "adatom's_Hirshfeld_moment_muB_along_the_top_layer's": 1.88, "change_in_the_work_function_eV": -0.1, "atoms_around_the_adatom_A": "Ru 0.00 0.00 0.00; Co 1.31 0.21 -2.07; Co -1.31 0.21 -2.07; Co 1.27 2.09 -0.46; Co -1.27 2.09 -0.46; Co 0.00 -1.93 -1.67; Co 0.00 2.35 -2.53; Co 2.52 -1.93 -1.70; Co -2.52 -1.93 -1.70"}, "saddle along the step's foot": {"energy_over_the_terrace_site_eV": -0.487, "nearest_neighbours_A": "1 Co at 2.35, 1 Co at 2.48, 1 Co at 2.51, 1 Co at 2.52", "distance_beyond_the_edge's_row_A": 2.61, "height_over_the_edge's_row_A": -0.08, "most_displaced_atom_of_the_slab": "Co, by 0.23 Å", "adatom's_Bader_charge_e": -0.13, "adatom's_Hirshfeld_moment_muB_along_the_top_layer's": 2.04, "change_in_the_work_function_eV": -0.14, "adatom's_rough_share_of_the_motion_along_the_path": 0.84, "atoms_around_the_adatom_A": "Ru 0.00 0.00 0.00; Co -0.07 0.75 -2.22; Co 1.22 -1.45 -1.61; Co -0.07 2.47 -0.45; Co -1.33 -1.43 -1.59; Co 2.43 0.68 -1.94; Co -2.56 0.68 -1.95; Co 2.42 2.56 -0.40; Co -2.56 2.57 -0.41; Co -0.06 -3.56 -1.23; Co -0.06 -1.16 -3.75; Co 1.20 2.84 -2.49; Co -1.34 2.84 -2.49"}}, "clean_surface": {"work_function_eV": {"RPBE": 4.56, "r²SCAN+rVV10": 4.88}, "largest_Hirshfeld_moment_of_an_atom_muB": {"RPBE": 1.95, "r²SCAN+rVV10": 1.96}}, "free_atom": {"moment_muB": {"RPBE": 4.0, "r²SCAN+rVV10": 4.0}}, "run_times": ["r²SCAN+rVV10 relaxation of a bulk metal in the DFT code (1 atoms): 13 s on 8 vCPUs (AMD EPYC).", "r²SCAN+rVV10 relaxation of a clean slab (80 atoms): 780 s on 16 vCPUs (AMD EPYC).", "RPBE relaxation of a bulk metal in the DFT code (1 atoms): 6 s on 8 vCPUs (AMD EPYC).", "RPBE relaxation of a clean slab, 2 runs (80 atoms): 115 to 316 s each on 16 vCPUs (AMD EPYC, AMD EPYC 9755).", "search for sites and paths on the learned potential PET-OMat-S v1.0.0 (81 atoms): 230 s on 8 vCPUs (Intel Xeon).", "RPBE single points that steer the search in the DFT code, 6 runs (81 atoms): 80 to 286 s each on 16 vCPUs (AMD EPYC, Intel Xeon, Intel Xeon 6975P-C).", "search for sites and paths on the learned potential PET-OMat-S v1.0.0, corrected to the DFT points so far, 6 runs (81 atoms): 197 to 453 s each on 8 vCPUs (AMD EPYC).", "RPBE points that settle a minimum, and its search for lower states, in the DFT code, 5 runs (81 atoms): 266 to 759 s each on 16 vCPUs (AMD EPYC, Intel Xeon, Intel Xeon 6975P-C).", "RPBE points that settle a saddle, and its search for lower states, in the DFT code, 4 runs (81 atoms): 397 to 1,269 s each on 16 vCPUs (AMD EPYC, AMD EPYC 9755, Intel Xeon, Intel Xeon 6975P-C).", "RPBE single point of a clean slab, with the search for lower states, in the DFT code (80 atoms): 1,162 s on 16 vCPUs (Intel Xeon).", "RPBE states of a free atom in the DFT code (1 atoms): 16 s on 8 vCPUs (AMD EPYC).", "RPBE single points for the adatom's vibrations in the DFT code, 6 runs (81 atoms): 362 to 815 s each on 16 vCPUs (AMD EPYC, Intel Xeon).", "r²SCAN+rVV10 single point of a clean slab, with the search for lower states, in the DFT code (80 atoms): 1,119 s on 16 vCPUs (AMD EPYC).", "r²SCAN+rVV10 states of a free atom in the DFT code (1 atoms): 43 s on 8 vCPUs (AMD EPYC).", "r²SCAN+rVV10 points that settle a minimum, and its search for lower states, in the DFT code, 4 runs (81 atoms): 1,113 to 1,639 s each on 16 vCPUs (Intel Xeon).", "r²SCAN+rVV10 points that settle a saddle, and its search for lower states, in the DFT code, 4 runs (81 atoms): 1,191 to 2,810 s each on 16 vCPUs (AMD EPYC, Intel Xeon).", "r²SCAN+rVV10 single points that steer the search in the DFT code (81 atoms): 505 s on 16 vCPUs (Intel Xeon)."]}